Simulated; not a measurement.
{"formula": "Ge11Si18As3", "space_group": "P1", "property": "orbital make-up of the electronic states", "method": {"name": "r²SCAN, with Löwdin's projections of the states", "program": "our DFT code", "known_error": "In our tests on 61 crystals, our DFT code and VASP agreed within 0.05 eV on a centre and 1 point on a share nine times in ten, but another choice of orbitals often changes a share by 10 to 60% of itself, and typically moves a centre by 0.1 eV, or by 0.3 for an early metal's d and 0.7 for a metal's p."}, "notes": ["Our DFT code projects the states on free atoms' orbitals, made orthogonal by Löwdin's method, and our own script averages over energy, so counts and shares are approximate.", "A shell's centre is the mean energy of the middle 80% of its filled states, over all its element's atoms, and its marks are the means around their 10% and 90% points. Its count includes its share of the bonds, so a formally empty shell has one too.", "Energies are from the Fermi level, and states are counted down to −17 eV. A shell may have gaps between its marks, so its centre is a mean and needn't be a level. Weight in a distant band can pull a mark far out, and the centre too.", "Densities of states are of both spins, and are converged to about 5%, except beside narrow peaks and in dips. Those at the Fermi level are averaged over about 0.1 eV, so beside a steep edge they take in its tail.", "The rest of the states lies in shells that aren't named, such as most elements' outer s, or in no orbital, as between the atoms."], "values": {"filled_shells": {"Ge 4s": {"electrons_per_atom": 1.3, "centre_eV": -10.18, "lower_mark_eV": -12.9, "upper_mark_eV": -5.7}, "Ge 4p": {"electrons_per_atom": 2.7, "centre_eV": -4.64, "lower_mark_eV": -9.9, "upper_mark_eV": -2.2}, "Si 3p": {"electrons_per_atom": 2.7, "centre_eV": -4.84, "lower_mark_eV": -10.0, "upper_mark_eV": -2.4}, "As 4s": {"electrons_per_atom": 1.6, "centre_eV": -12.11, "lower_mark_eV": -14.1, "upper_mark_eV": -4.8}, "As 4p": {"electrons_per_atom": 3.4, "centre_eV": -4.63, "lower_mark_eV": -9.1, "upper_mark_eV": -1.7}}, "states_at_the_fermi_level_per_eV_per_atom": 0.22, "mean_states_per_eV_per_atom_in_ranges_from_the_fermi_level": {"−1.5 to 0 eV": 0.078, "−0.3 to 0 eV": 0.1, "0 to 0.3 eV": 0.26, "0 to 1.5 eV": 0.46}, "shares_at_the_fermi_level_percent": {"Si 3p": 37, "Ge 4p": 20, "Ge 4s": 11, "As 4s": 7, "As 4p": 6, "the rest": 19}, "states_at_the_fermi_level_per_eV_per_atom_of_its_element": {"Ge 4s": 0.069, "Ge 4p": 0.13, "Si 3p": 0.14, "As 4s": 0.17, "As 4p": 0.13}}, "structure": {"cell": {"a": 6.782, "b": 10.354, "c": 10.507, "alpha": 99.62, "beta": 103.78, "gamma": 101.62}, "sites": [["Ge", "1a", 0, 0, 0], ["Ge", "1a", -0.0027, 0.2534, 0.749], ["Ge", "1a", -0.0005, 0.6239, 0.8757], ["Ge", "1a", 0.3708, 0.5566, 0.5585], ["Ge", "1a", 0.3818, 0.0739, 0.054], ["Ge", "1a", 0.3807, 0.3176, 0.8161], ["Ge", "1a", 0.5011, 0.7502, 0.7556], ["Ge", "1a", 0.8527, 0.0557, 0.5627], ["Ge", "1a", 0.8748, 0.1917, 0.9375], ["Ge", "1a", 0.8898, 0.9359, 0.1939], ["Ge", "1a", 0.9008, 0.3194, 0.308], ["Si", "1a", -0.0077, 0.8709, 0.6268], ["Si", "1a", -0.0013, 0.7425, 0.2554], ["Si", "1a", 0.0201, 0.3816, 0.1241], ["Si", "1a", 0.3626, 0.9316, 0.6905], ["Si", "1a", 0.3663, 0.8069, 0.321], ["Si", "1a", 0.3787, 0.6856, 0.9374], ["Si", "1a", 0.3894, 0.4486, 0.1783], ["Si", "1a", 0.4776, 0.9869, 0.5115], ["Si", "1a", 0.4998, 0.1243, 0.8683], ["Si", "1a", 0.4957, 0.3704, 0.6292], ["Si", "1a", 0.5018, 0.6239, 0.3748], ["Si", "1a", 0.5131, 0.5087, 0.0036], ["Si", "1a", 0.8671, 0.436, 0.6803], ["Si", "1a", 0.8731, 0.6863, 0.4384], ["Si", "1a", 0.8766, 0.8118, 0.8106], ["Si", "1a", 0.8821, 0.5627, 0.0646], ["Si", "1a", 0.9824, 0.1221, 0.3848], ["Si", "1a", 0.9942, 0.5018, 0.5018], ["As", "1a", 0.3499, 0.1709, 0.4544], ["As", "1a", 0.4969, 0.8759, 0.1325], ["As", "1a", 0.5182, 0.2666, 0.2459]], "relaxed_in": "r²SCAN", "starting_structure": "a calculated one from the Open Quantum Materials Database"}, "ground_state": {"method": "r²SCAN", "program": "our DFT code", "energy_above_hull_meV_per_atom": 87, "magnetic_order": "none"}, "notes_on_the_results": {"notes": ["Within 1.5 eV of the Fermi level the density of states, per eV and atom and averaged over about 0.1 eV, is highest (0.64) at +1.45 eV. Within 1.5 eV of the Fermi level it is lowest (0.004) at −1.00 eV."]}, "run_times": {"this_property": ["Our DFT code, r²SCAN single point with density of states (32 atoms, 96 k-points, 539-point k-mesh for the density of states): 24 min on 16 vCPUs (Intel Xeon)."]}}